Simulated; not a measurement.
{"formula": "ZrGe2O6", "space_group": "P-31m", "property": "large polarons", "method": {"name": "r²SCAN, by Fröhlich's model and Feynman's solution of it, from the band masses, the Born charges and the vibrations at Γ", "program": "dft", "known_error": "In our tests on six simple semiconductors and halides, the electrons' coupling lay within 20% of the value that follows from measurements in five (listed by Devreese, arXiv:cond-mat/0004497) and was half of it in CuCl (whose measured phonon we took from memory), and holes, edges of d or f bands and compounds of Pb, Bi or Po weren't tested."}, "notes": ["Masses are in electron masses, at the polar phonons' energy from each band edge, and α is the Fröhlich coupling. The model leaves out short-range forces, which can trap a carrier whatever its α.", "Here k is in the reciprocal vectors of the cell that is given.", "The remaining notes are on the crystal's structure and ground state.", "The gap in r²SCAN is typically 20 to 30% too narrow, by our tests."], "values": {"electron_frohlich_coupling": null, "electron_polaron_binding_meV": null, "electron_polaron_mass_m_e": null, "hole_frohlich_coupling": 4.23, "hole_polaron_binding_meV": 376, "hole_polaron_mass_m_e": null, "mean_longitudinal_polar_phonon_meV": 84}, "structure": {"cell": {"a": 4.871, "c": 4.579}, "sites": [["Zr", "1a", 0, 0, 0], ["Ge", "2d", "1/3", "2/3", 0.5], ["O", "6k", 0.3528, 0, 0.2736]], "relaxed_in": "r²SCAN", "starting_structure": "a calculated one, made by putting other elements into a structure from the Materials Project or the Crystallography Open Database and relaxing it with the learned potential PET-OMat"}, "ground_state": {"method": "r²SCAN", "program": "dft", "energy_above_hull_meV_per_atom": 35, "magnetic_order": "none"}, "notes_on_the_results": {"notes": ["ε∞ is 4.28 and ε₀ is 20.5, and 1/ε∞ − 1/ε₀, as a mean over directions, is 0.185. The longitudinal polar modes that screen most lie between 48 and 96 meV.", "Electrons, at a point near k = (0.33, 0.33, 0.22): the conductivity mass is 1.2, and α uses ⟨√m⟩² = 1.1, over 2 bands. Summed over the polar modes, α is 2.51, and with a mean phonon of 84 meV the length √(ħ/2mω) is 6.4 Å. The polaron is bound by 218 meV, and its mass is 2.0. The bands' mixing, which is left out, would make the polaron heavier. By direction and band, the masses run from about 0.58 to 2.2 or more, so one mass stands for them only roughly. None of these numbers for the electrons counts as a value, since in r²SCAN another valley at M, or a flat stretch of the band, lies within 0.05 eV of their edge, and the model leaves that out.", "Holes, at a point near k = (0.22, 0.07, 0): the conductivity mass is 2.3, and α uses ⟨√m⟩² = 3.1. Summed over the polar modes, α is 4.23, and with a mean phonon of 84 meV the length √(ħ/2mω) is 3.8 Å. The polaron is bound by 376 meV, and its mass is 19. With the band's anisotropy, the coupling is taken to add to the polaron's mass as α = 6.24 would in a round band. By direction and band, the masses run from about 0.94 to 16 or more, so one mass stands for them only roughly. The polaron's mass counts as no value, since at so strong a coupling it rises steeply with any error in α, and the carrier may trap itself. Another valley at a point near k = (0.13, −0.06, 0.45), 0.06 eV further from the gap, is left out."]}, "run_times": {"this_property": ["r²SCAN DFPT Γ-point phonons, permittivity and Born charges with their ground state (9 atoms, 5×5×5 k-mesh, further k-points of its own for the field's response): 12 s on 16 vCPUs (AMD EPYC).", "r²SCAN single point with band energies, 8 runs (9 atoms, 5×5×5 k-mesh): from 6 s (bands at 3 k-points) to 8 s (bands at 24 k-points) on 4 vCPUs (AMD EPYC), summing to 56 s.", "r²SCAN single point with band energies (9 atoms, 5×5×5 k-mesh, bands at 393 k-points): 9 s on 16 vCPUs (AMD EPYC).", "Together these used 9.3 vCPU-minutes."]}}